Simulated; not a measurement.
{"formula": "BaSiSe3", "space_group": "C2/m", "property": "lattice thermal conductivity", "of": {"temperature_K": 300}, "method": {"name": "harmonic phonons by finite displacements in r²SCAN+rVV10", "program": "Our DFT code for the forces and phonopy 4.13 for the interpolation, with our own scripts for the force constants and sums", "known_error": "In our tests of r²SCAN, 11 of 136 crystals with a measured structure had an imaginary mode, and in 7 crystals whose lowest mode was at 20i to 73i cm⁻¹, VASP's lay within 9 cm⁻¹ of it."}, "notes": ["Wavevectors q are in the reciprocal axes of the conventional cell.", "The remaining notes are on the crystal's structure and ground state.", "The gap in r²SCAN+rVV10 is typically 20 to 30% too narrow, by our tests."], "caution": "Some of these results are doubtful; see the notes after them.", "values": {"conductivity_W_per_m_K": null}, "structure": {"cell": {"a": 11.265, "b": 9.423, "c": 5.338, "beta": 92.54}, "sites": [["Ba", "4i", 0.1806, 0, 0.7527], ["Si", "4g", 0, 0.336, 0], ["Se", "4i", 0.3928, 0, 0.2218], ["Se", "8j", 0.1241, 0.2076, 0.241]], "relaxed_in": "r²SCAN+rVV10", "starting_structure": "a calculated one from the Alexandria database"}, "ground_state": {"method": "r²SCAN+rVV10", "program": "our DFT code", "energy_above_hull_meV_per_atom": 22, "magnetic_order": "none"}, "notes_on_the_results": {"notes": ["No conductivity was calculated, since the Boltzmann equation needs every phonon to be real.", "There are imaginary modes at 2 of the 6 wavevectors that were calculated. The lowest calculated mode is 29i cm⁻¹ at the zone-boundary point q = (1, 0, 0). It has 79% of its kinetic energy on Se and 19% on Ba. Se moves furthest. So the crystal would distort at 0 K, unless zero-point motion prevents it. Heat can make such a structure stable, which harmonic phonons can't show."]}, "run_times": {"this_property": ["Our DFT code, r²SCAN+rVV10 single point, 19 runs (10 atoms, 64 k-points): 12 to 29 s each on 4 vCPUs (AMD EPYC), summing to 7.5 min.", "Our DFT code, r²SCAN+rVV10 single point, 58 runs (20 atoms, 32 k-points): 11 to 20 s each on 16 vCPUs, summing to 15 min.", "Our DFT code, r²SCAN DFPT permittivity and Born charges with their ground state (10 atoms, 54 k-points, 128-point k-mesh for the density and further k-points of its own for the field's response): 51 s on 16 vCPUs (AMD EPYC).", "phonopy, phonon spectrum and thermal properties from given force constants (10 atoms): 2 s on 4 vCPUs (AMD EPYC).", "phonopy, phonon density of states from given force constants (10 atoms): 2 s on 4 vCPUs (AMD EPYC).", "Together these used 4.6 vCPU-hours."]}}